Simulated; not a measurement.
{"formula": "H2TeCl6", "space_group": "C2/c", "property": "band gap", "method": {"name": "HSE06, without phonons or spin–orbit coupling, but for the values that name the coupling", "program": "dft", "known_error": "In our tests on 150 semiconductors to which it gave 1 to 4 eV, HSE06 missed the measured gap by 0.3 eV on average, and was up to about 1 eV too narrow in ionic ones."}, "notes": ["The change that spin–orbit coupling makes to the gap is from HSE06 made self-consistent with it.", "In our tests on 16 gaps under 4 eV, HSE06 with the coupling was 0.2 eV narrower than measured on average, and it can be 1 eV narrower in an ionic crystal.", "Coordinates of k are in the reciprocal axes of the conventional cell."], "values": {"band_gap_eV": 3.8, "gap_type": "direct", "valence_top_at": "zone-boundary point k = (1, 0, 0)", "conduction_bottom_at": "zone-boundary point k = (1, 0, 0)", "least_direct_gap_eV": 3.8, "band_gap_with_spin_orbit_eV": 3.53, "least_direct_gap_with_spin_orbit_eV": 3.53}, "structure": {"cell": {"a": 12.496, "b": 11.356, "c": 6.318, "beta": 101.66}, "sites": [["H", "8f", 0.1257, 0.0197, 0.3056], ["Te", "4e", 0, 0.6082, 0.25], ["Cl", "8f", 0.115, 0.2521, 0.639], ["Cl", "8f", 0.1246, 0.4094, 0.1222], ["Cl", "8f", 0.1305, 0.0844, 0.1391]], "relaxed_in": "r²SCAN+rVV10", "starting_structure": "a calculated one from the Alexandria database"}, "ground_state": {"method": "r²SCAN+rVV10", "program": "dft", "energy_above_hull_meV_per_atom": 21, "band_gap_eV": 3.22, "band_gap_with_spin_orbit_eV": 2.96, "magnetic_order": "none"}, "run_times": {"this_property": ["HSE06 single point with band energies, 2 runs (18 atoms, 12 k-points): 8 s (bands at 1 k-point) and 11 s (bands at 5 k-points) on 16 vCPUs (AMD EPYC).", "HSE06+SOC single point with band energies (18 atoms, 12 k-points, bands at 1 k-point): 27 s on 32 vCPUs (AMD EPYC).", "Together these used 19 vCPU-minutes."]}}